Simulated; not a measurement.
{"formula": "V4Mo2O13", "space_group": "P1", "property": "magnetic ordering temperature, exchange couplings and magnons", "method": {"name": "r²SCAN+U (U = 1 eV on V and 2.7 eV on Mo) fit to collinear orders' energies, with a classical Monte Carlo", "program": "The DFT code and UppASD 6.0.2", "known_error": "On oxides and fluorides with a U it was mostly too low, and came within a quarter of the measured ordering temperature for 7 of 9 in our first test but only 1 of 11 in a second, where it gave 0.1 to 2 times the measured one, and it was far too high for a ferromagnetic iodide."}, "notes": ["These values belong to the calculated collinear order, which may well not be the real one, and another order would have others.", "The couplings are from the energies of collinear orders, with the relaxed crystal held. 23 runs were made, in cells of up to 38 atoms. The k-meshes have 48 to 90 points.", "The Curie–Weiss temperature is much rougher than an ordering temperature, and can have the wrong sign where couplings compete.", "A coupling's neighbours are the number of such pairs that an atom of its first site has, on average.", "With a U the couplings and magnons may still be too strong. Classical spins order too low, which can hide that in the temperature.", "An element's sites are numbered as they come in the structure.", "The remaining notes are on the crystal's structure and ground state.", "In our tests on oxides, the gap in r²SCAN with a U missed measured ones by 0.5 eV on average, and was about as often too wide as too narrow.", "r²SCAN+U can choose the wrong magnetic order, or give one to a crystal that really has none."], "caution": "Some of these results are doubtful; see the notes after them.", "structure": {"cell": {"a": 5.064, "b": 5.226, "c": 9.137, "alpha": 99.43, "beta": 89.63, "gamma": 98.81}, "sites": [["V", "1a", 0, 0, 0], ["V", "1a", 0.1394, 0.7737, 0.6768], ["V", "1a", 0.5086, 0.2395, 0.2517], ["V", "1a", 0.7331, 0.1103, 0.6195], ["Mo", "1a", 0.0408, 0.718, 0.3205], ["Mo", "1a", 0.4609, 0.5124, 0.9103], ["O", "1a", 0.0115, 0.912, 0.5005], ["O", "1a", 0.2089, 0.4558, 0.3297], ["O", "1a", 0.2061, 0.9255, 0.1949], ["O", "1a", 0.2867, 0.321, 0.0391], ["O", "1a", 0.2827, 0.778, 0.8833], ["O", "1a", 0.4775, 0.3031, 0.7445], ["O", "1a", 0.4722, 0.8203, 0.6048], ["O", "1a", 0.602, 0.1795, 0.4139], ["O", "1a", 0.7123, 0.597, 0.2584], ["O", "1a", 0.7369, 0.122, 0.1122], ["O", "1a", 0.7894, 0.6347, 0.9693], ["O", "1a", 0.9353, 0.0217, 0.7832], ["O", "1a", 0.9712, 0.4698, 0.6383]], "relaxed_in": "r²SCAN+U (U = 1 eV on V and 2.7 eV on Mo)", "starting_structure": "a calculated one from the Open Quantum Materials Database"}, "values": {"curie_temperature_K": null, "mean_field_temperature_K": 206, "curie_weiss_temperature_K": 166, "model_keeps_the_order": null, "magnon_bandwidth_meV": null, "mean_spins_with_what_they_induce_μB": {"V1": 2.0, "V2": 1.0, "V3": 1.0, "V4": 2.0}, "chief_couplings": [{"pair": "V1–V2", "distance_Å": 3.12, "neighbours": 1, "J_meV": 4.4}, {"pair": "V2–V4", "distance_Å": 3.33, "neighbours": 1, "J_meV": 35.0}, {"pair": "V2–V4", "distance_Å": 3.71, "neighbours": 1, "J_meV": 7.9}, {"pair": "V2–V4", "distance_Å": 4.89, "neighbours": 1, "J_meV": -3.4}, {"pair": "V1–V3", "distance_Å": 3.6, "neighbours": 1, "J_meV": 27.3}, {"pair": "V3–V4", "distance_Å": 3.75, "neighbours": 1, "J_meV": 14.3}, {"pair": "V1–V4", "distance_Å": 3.9, "neighbours": 1, "J_meV": 7.2}, {"pair": "V1–V4", "distance_Å": 5.1, "neighbours": 1, "J_meV": 2.3}, {"pair": "V2–V3", "distance_Å": 4.93, "neighbours": 1, "J_meV": 1.8}, {"pair": "V2–V3", "distance_Å": 5.11, "neighbours": 1, "J_meV": 2.4}, {"pair": "V1–V1", "distance_Å": 5.06, "neighbours": 2, "J_meV": 4.1}, {"pair": "V4–V4", "distance_Å": 5.06, "neighbours": 2, "J_meV": -3.7}]}, "ground_state": {"method": "r²SCAN+U", "program": "dft", "energy_above_hull_meV_per_atom": 101, "magnetic_order": "ferromagnetic", "kind_of_order_is_decided_in_this_method": false}, "notes_on_the_results": {"notes": ["They are fitted to E = −Σ J e·e over pairs of unit vectors, so a positive J favours parallel spins. There are 16 couplings, out to 5.1 Å, which take in those of longer bonds. Of the couplings, 4 are too small to tell from none, and taken as none. The fit misses the energies by 0.45 meV per spin, where those energies span 45 meV per spin. So large a misfit could hide weak couplings that matter, so the results are rough.", "All of one atom's couplings add up to: V1 +49.5, V2 +48.1, V3 +45.9, V4 +55.8 meV.", "Cooled in UppASD, the model ends in a spiral or canted state, 0.06 meV per spin below this order. That gain is 0.2% of the cooled state's energy. In that state the V2–V4 pairs at 4.89 Å that are parallel in this order have a mean cosine of +0.51, and the V4–V4 pairs at 5.06 Å that are parallel in this order have a mean cosine of +0.49. The gain is under twice what the fit misses its own energies by, so it doesn't show which state is really lower.", "In a classical Monte Carlo (UppASD) the cooled state orders at 65 K, against 206 K in mean field. Since that state isn't the collinear order that was calculated, only the mean-field figure, which is nearly the same for both, is given as a value.", "With the same couplings, quantum spins that all had one S would have mean-field and Curie–Weiss temperatures (S + 1)/S times as large as these classical ones. But the model's moments differ in size, and if the real spins do too, no such factor holds.", "The remaining notes are on the crystal's structure and ground state.", "The magnetic order is undecided, since the lowest states are too close to rank with confidence.", "The gap depends on the order: in r²SCAN+U and on the same k-points, another state, with opposed spins and no net moment, has a gap that is 0.16 eV wider."]}, "run_times": {"this_property": ["r²SCAN+U single point, 23 runs (spin-polarised): from 24 s (19 atoms, 90 k-points) to 2.1 min (38 atoms, 48 k-points) on 16 vCPUs (AMD EPYC), summing to 27 min.", "UppASD, classical Heisenberg Monte Carlo temperature scan with the model's ground state (4 spins and 12 couplings per cell, supercells of some thousands of spins): 51 s on 16 vCPUs (AMD EPYC).", "Together these used 7.4 vCPU-hours."]}}